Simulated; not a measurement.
{"series": "Ru(CH3C(O)CHC(CH2)O)(acac)* (acac is acetylacetonate, C5H7O2), on the clean faces of conductors", "what_changes": "the face", "about": "These values are gathered from the members' own records, and the series may have further members that aren't given here. A pair of members is compared in the methods that have both. The methods disagree on it if two put it in opposite orders, each by more than any stated margin, and it's otherwise too close to tell if one is within that margin. Signs are counted likewise. A percentage is null where the mean size is within the margin. Agreement between methods doesn't show that they're right.", "quantities": [{"quantity": "the energy of Ru(solid) + 10 CH4(g) + 4 H2O(g) → Ru(CH3C(O)CHC(CH2)O)(acac)* + 17.5 H2(g), in eV", "methods_and_checks": ["Plane-wave PAW DFT. rev-vdW-DF2 made the structures and vibrations, from starts that learned potentials proposed, and r²SCAN+rVV10, optB88-vdW and RPBE are single points on those structures. optB88-vdW is close kin to rev-vdW-DF2, so their agreement shows little, and RPBE has no dispersion, so it binds large fragments too weakly. A star marks what is adsorbed. Each fragment is alone in its cell on a clean face, where a film that grows is crowded and rough. Energies are electronic, with no zero-point energy unless they say so. Against 9 binding energies of H, O and small molecules on Ru, Rh and Ir, derived from measurements, the mean absolute error was 0.33 eV (29% of the mean size) in rev-vdW-DF2, 0.49 (43%) in r²SCAN+rVV10, 0.33 (29%) in optB88-vdW and 0.29 (25%) in RPBE. In rev-vdW-DF2, all of them were too strong. RPBE's error is mostly that of NH₃ and two alkanes, which it binds too weakly or not at all. In rev-vdW-DF2, 7 differences between them of over 0.2 eV (0.61 on average) were 25% off, and 100% had the right sign. So rev-vdW-DF2 missed our pass mark (0.2 eV and 25%, with differences under 50% off and 85% right in sign). Trends between faces are barely tested. No measured case had a halogen, a precursor or a large ligand, or was on Mo or a compound. In all 26 whole reactions that were checked against tabulated enthalpies (of metal halides, carbonyls and RuO₄), all four methods put the way from the gaseous precursor to the film too far uphill, by a mean 1.6 to 1.9 eV a molecule (47% to 57% of the mean size). Their spread doesn't show this error, and how it's shared among the steps is unknown."], "members": [{"member": "Ru(0001)", "rev-vdW-DF2": 8.4, "r²SCAN+rVV10": 9.08, "optB88-vdW": 8.16, "RPBE": 13.98}, {"member": "Ru(10-11)", "rev-vdW-DF2": 7.66, "r²SCAN+rVV10": 8.24, "optB88-vdW": 7.45, "RPBE": 13.18}, {"member": "Ru(10-15)", "rev-vdW-DF2": 6.84, "r²SCAN+rVV10": 7.49, "optB88-vdW": 6.55, "RPBE": 11.61}, {"member": "RuAl(110)", "rev-vdW-DF2": 8.73, "r²SCAN+rVV10": 9.79, "optB88-vdW": 8.32, "RPBE": 13.16}], "agreement": {"margin": 0.05, "all methods but RPBE": {"on_each_member's_sign": {"agree": 4, "disagree": 0}, "on_each_pair's_order": {"agree": 6, "disagree": 0}}, "all methods": {"on_each_member's_sign": {"agree": 4, "disagree": 0}, "on_each_pair's_order": {"agree": 4, "disagree": 1, "too_close_to_tell": 1}}, "r²SCAN+rVV10 against rev-vdW-DF2": {"on_each_member's_sign": {"agree": 4, "disagree": 0}, "on_each_pair's_order": {"agree": 6, "disagree": 0}, "mean_difference": 0.742, "mean_absolute_difference_as_percent_of_the_mean_size": 9.4, "mean_absolute_difference_in_changes_between_members_as_percent_of_their_mean_size": 22.9}, "optB88-vdW against rev-vdW-DF2": {"on_each_member's_sign": {"agree": 4, "disagree": 0}, "on_each_pair's_order": {"agree": 6, "disagree": 0}, "mean_difference": -0.288, "mean_absolute_difference_as_percent_of_the_mean_size": 3.6, "mean_absolute_difference_in_changes_between_members_as_percent_of_their_mean_size": 10.1}, "RPBE against rev-vdW-DF2": {"on_each_member's_sign": {"agree": 4, "disagree": 0}, "on_each_pair's_order": {"agree": 4, "disagree": 1, "too_close_to_tell": 1}, "mean_difference": 5.07, "mean_absolute_difference_as_percent_of_the_mean_size": 64.2, "mean_absolute_difference_in_changes_between_members_as_percent_of_their_mean_size": 65.5}}}]}